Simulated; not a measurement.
{"formula": "Hf2Rh2Cu2InAl", "space_group": "P-4m2", "property": "electric field gradients and quadrupole couplings", "method": {"name": "r²SCAN", "program": "dft", "known_error": "In our tests on 74 crystals, 83 quadrupole couplings of various elements lay typically 10% from the measured ones, and within 25% four times in five, though small ones can be far off."}, "notes": ["The gradients are for atoms at rest. Vzz is the tensor's principal value of largest size. A coupling is the size of eQVzz/h, for the isotope's tabulated quadrupole moment Q (Stone, IAEA, INDC(NDS)-0833, 2021). A site's number counts its element's sites in the structure's order.", "Spin–orbit coupling is left out, which can move the gradients at and beside Hf and In. In our tests it moved some heavy elements' by next to nothing, and Bi's in Bi₂Se₃ by over half."], "caution": "Some of these results are doubtful; see the notes after them.", "values": {"sites": {"Hf1": {"Vzz_1e21_V_per_m2": -4.15, "asymmetry": 0.0, "isotope": "177Hf", "quadrupole_coupling_size_MHz": 338, "highest_NQR_line_MHz": 72.4}, "Hf2": {"Vzz_1e21_V_per_m2": 7.01, "asymmetry": 0.0, "isotope": "177Hf", "quadrupole_coupling_size_MHz": 572, "highest_NQR_line_MHz": 122}, "Rh": {"Vzz_1e21_V_per_m2": -1.17, "asymmetry": 0.21}, "Cu": {"Vzz_1e21_V_per_m2": 0.65, "asymmetry": 0.33, "Vzz_axis": "at right angles to c", "isotope": "63Cu", "quadrupole_coupling_size_MHz": 3.47, "highest_NQR_line_MHz": 1.77}, "In": {"Vzz_1e21_V_per_m2": null}, "Al": {"Vzz_1e21_V_per_m2": 0.21, "asymmetry": 0.0, "isotope": "27Al", "quadrupole_coupling_size_MHz": 0.735, "highest_NQR_line_MHz": 0.22}}}, "structure": {"cell": {"a": 4.453, "c": 6.386}, "sites": [["Hf", "1a", 0, 0, 0], ["Hf", "1c", 0.5, 0.5, 0.5], ["Rh", "2g", 0, 0.5, 0.266], ["Cu", "2g", 0, 0.5, 0.7351], ["In", "1b", 0.5, 0.5, 0], ["Al", "1d", 0, 0, 0.5]], "relaxed_in": "r²SCAN", "starting_structure": "a calculated one from the Open Quantum Materials Database"}, "ground_state": {"method": "r²SCAN", "program": "dft", "energy_above_hull_meV_per_atom": 65, "magnetic_order": "none"}, "notes_on_the_results": {"notes": ["In 10²¹ V/m², Vzz comes out as +0.15 (asymmetry 0.00) at In. That isn't given as a value, since it changes much with the k-points.", "By Löwdin's projections, Cu's d orbitals hold 9.68 electrons, and dxy + dx²−y² − (dxz + dyz)/2 − dz² is 0.00, with z along the axis of Vzz. These counts move charge from anions to cations, so they compare only between sites with like neighbours, and to about 0.03 electron. A positive imbalance makes Vzz more positive, but uneven p orbitals, which aren't counted, often outweigh it.", "At Hf1, Hf2, Rh and Al, a coarser mesh of k-points may change the gradient by up to a quarter, or by 0.04 × 10²¹ V/m² where it is small."]}, "run_times": {"this_property": ["r²SCAN single point with electric field gradients (8 atoms, 2,916 k-points): 34 s on 16 vCPUs (AMD EPYC).", "r²SCAN single point with electric field gradients (8 atoms, 1,372 k-points): 55 s on 4 vCPUs (AMD EPYC).", "r²SCAN single point (8 atoms, 720 k-points): 41 s on 4 vCPUs (AMD EPYC).", "Together these used 15 vCPU-minutes."]}}